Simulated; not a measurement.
{"formula": "SrBiRhO6", "space_group": "P-31c", "property": "effective masses", "method": {"name": "HSE06 without spin–orbit coupling or phonons, as the bare bands' conductivity masses, averaged over each edge's carriers at 300 K", "program": "dft"}, "notes": ["The masses are averaged over any magnetic domains, with the moments held in their order, which a real crystal may have lost at 300 K.", "Spin–orbit coupling on its heavy atoms can change the masses markedly.", "Coordinates of k are in the reciprocal axes of the conventional cell.", "The remaining notes are on the crystal's structure and ground state.", "Without a U, r²SCAN can turn an insulating oxide or halide with moments into a metal.", "The magnetic orders were compared without spin–orbit coupling, which is strong on Rh, and can change which is lowest.", "r²SCAN can give a metal moments that are too large, or that the real one lacks, and can choose the wrong order."], "caution": "Some of these results are doubtful; see the notes after them.", "structure": {"cell": {"a": 5.396, "c": 10.642}, "sites": [["Sr", "2b", 0, 0, 0], ["Bi", "2c", "1/3", "2/3", 0.25], ["Rh", "2d", "2/3", "1/3", 0.25], ["O", "12i", 0.0254, 0.3832, 0.6458]], "relaxed_in": "r²SCAN", "starting_structure": "a calculated one from the Alexandria database"}, "values": {"electron_mass_mₑ": 2.2, "electron_mass_in_the_lightest_direction_mₑ": 1.5, "electron_mass_in_the_heaviest_direction_mₑ": "over 50", "electron_density_of_states_mass_mₑ": 4.7, "effective_density_of_conduction_states_at_300_K_per_cm3": 2.6e+20, "hole_mass_mₑ": 3.4, "hole_mass_in_the_lightest_direction_mₑ": 2.3, "hole_mass_in_the_heaviest_direction_mₑ": "over 50", "hole_density_of_states_mass_mₑ": 6.8, "effective_density_of_valence_states_at_300_K_per_cm3": 4.4e+20}, "ground_state": {"method": "r²SCAN", "program": "dft", "energy_above_hull_meV_per_atom": 79, "magnetic_order": "antiferromagnetic", "kind_of_order_is_decided_in_this_method": false}, "notes_on_the_results": {"notes": ["Electrons at 300 K, from the DFT code's levels in HSE06, without spin–orbit coupling, which isn't set up here for magnets. The sums are on a k-mesh of 1,152 points, which is filled where there are carriers. HSE06's levels were found at 274 distinct points, and give a gap of 0.93 eV. The electrons lie in valleys at L. Another minimum is 0.23 eV further from the gap, in one valley at L.", "Over all their valleys, the conductivity mass is 1.48 mₑ in the ab plane and 550 along c, with a harmonic mean of 2.22. The density-of-states mass is 4.75 mₑ, and so the complexity factor is 3.1, which is that mass over the conductivity mass's harmonic mean in all three directions, both unrounded, to the power 3/2. Among the calculated states within 0.1 eV of the edge, the next band of its spin lies at least 0.46 eV higher at the same wavevector.", "A mass over 50 mₑ is only rough.", "Holes at 300 K, from the DFT code's levels in HSE06, without spin–orbit coupling, which isn't set up here for magnets. The sums are on a k-mesh of 864 points, which is filled where there are carriers. HSE06's levels were found at 208 distinct points, and give a gap of 0.92 eV. The holes lie in valleys near k = (0.6, −0.3, 0.37).", "Over all their valleys, the conductivity mass is 2.28 mₑ in the ab plane and over 1000 along c, with a harmonic mean of 3.42. The density-of-states mass is 6.77 mₑ, and so the complexity factor is 2.8, which is that mass over the conductivity mass's harmonic mean in all three directions, both unrounded, to the power 3/2. Among the calculated states within 0.1 eV of the edge, the next band of its spin lies at least 0.49 eV lower at the same wavevector.", "HSE06 can hold up moments and open a false gap in a compound of a 4d or 5d metal that is really a metal, as many ruthenates and molybdates are.", "Real carriers in bands so narrow often hop as small polarons, which are left out.", "The remaining notes are on the crystal's structure and ground state.", "The magnetic order is undecided, since the lowest states are too close to rank with confidence.", "A distortion to a lower symmetry strains the crystal by up to 0.2%, which is averaged out in the structure that is given."], "on_the_method": {"known_error": "We have no test on magnets or on bands so narrow or on so narrow a gap, and in our tests on 15 crystals without moments and with gaps over 1 eV, HSE06's electron masses were typically 10% from the measured ones, while holes' are less sure."}}, "run_times": {"this_property": ["HSE06 single point with band energies, 68 runs (18 atoms, 75 k-points, spin-polarised): from 5.3 min (bands at 1 k-point) to 22 min (bands at 8 k-points) on 16 vCPUs, summing to 15 h.", "HSE06 single point with band energies (18 atoms, 75 k-points, bands at 7 k-points, spin-polarised): 8.8 min on 32 vCPUs (Intel Xeon).", "PBEsol+U single point, 6 runs (18 atoms, 12 k-points, spin-polarised): 16 to 61 s each on 4 vCPUs, summing to 2.7 min.", "PBEsol+U search for the lowest filling of the orbitals (18 atoms, 12 k-points, spin-polarised, light settings): 2.4 min on 4 vCPUs (AMD EPYC).", "Together these used 241 vCPU-hours."]}}